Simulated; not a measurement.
{"formula": "CaZnAl3", "space_group": "I4mm", "property": "orbital make-up of the electronic states", "method": {"name": "r²SCAN, with Löwdin's projections of the states", "program": "our DFT code", "known_error": "In our tests on 61 crystals, our DFT code and VASP agreed within 0.05 eV on a centre and 1 point on a share nine times in ten, but another choice of orbitals often changes a share by 10 to 60% of itself, and typically moves a centre by 0.1 eV, or by 0.3 for an early metal's d and 0.7 for a metal's p."}, "notes": ["Our DFT code projects the states on free atoms' orbitals, made orthogonal by Löwdin's method, and our own script averages over energy, so counts and shares are approximate.", "A shell's centre is the mean energy of the middle 80% of its filled states, over all its element's atoms, and its marks are the means around their 10% and 90% points. Its count includes its share of the bonds, so a formally empty shell has one too.", "In our tests against measurement (in arXiv:1505.05245 and arXiv:2007.11150), r²SCAN put the d states of Zn and Cd 1.6 to 3.2 eV too high.", "Energies are from the Fermi level, and states are counted down to −17 eV. A shell may have gaps between its marks, so its centre is a mean and needn't be a level. Weight in a distant band can pull a mark far out, and the centre too.", "Densities of states are of both spins, and are converged to about 5%, except beside narrow peaks and in dips. Those at the Fermi level are averaged over about 0.1 eV, so beside a steep edge they take in its tail.", "The rest of the states lies in shells that aren't named, such as most elements' outer s, or in no orbital, as between the atoms. Most metals' empty p shells aren't projected on, so their neighbours' counts and shares take in part of that weight.", "The empty d shell of Ca is projected on for the shares, and not for the counts.", "The d shell of Ca is wide enough to take in part of the neighbours' states, so its weight at the Fermi level can be too high."], "values": {"filled_shells": {"Zn 3d": {"electrons_per_atom": 9.9, "centre_eV": -7.82, "lower_mark_eV": -8.0, "upper_mark_eV": -7.6}, "Al 3p": {"electrons_per_atom": 2.6, "centre_eV": -3.16, "lower_mark_eV": -7.3, "upper_mark_eV": -0.8}}, "states_at_the_fermi_level_per_eV_per_atom": 0.21, "mean_states_per_eV_per_atom_in_ranges_from_the_fermi_level": {"−1.5 to 0 eV": 0.34, "−0.3 to 0 eV": 0.21, "0 to 0.3 eV": 0.18, "0 to 1.5 eV": 0.33}, "shares_at_the_fermi_level_percent": {"Al 3p": 51, "Ca 3d": 25, "Zn 3d": 1, "the rest": 23}, "states_at_the_fermi_level_per_eV_per_atom_of_its_element": {"Ca 3d": 0.27, "Zn 3d": 0.007, "Al 3p": 0.18}}, "structure": {"cell": {"a": 4.162, "c": 11.383}, "sites": [["Ca", "2a", 0, 0, 0], ["Zn", "2a", 0, 0, 0.3927], ["Al", "2a", 0, 0, 0.611], ["Al", "4b", 0, 0.5, 0.2573]], "relaxed_in": "r²SCAN", "starting_structure": "a calculated one from the Open Quantum Materials Database"}, "ground_state": {"method": "r²SCAN", "program": "our DFT code", "energy_above_hull_meV_per_atom": 0, "magnetic_order": "none"}, "notes_on_the_results": {"notes": ["Within 1.5 eV of the Fermi level the density of states, per eV and atom and averaged over about 0.1 eV, is highest (0.52) at +1.15 eV. Within 1.5 eV of the Fermi level it is lowest (0.16) at +0.30 eV."]}, "run_times": {"this_property": ["Our DFT code, r²SCAN single point with density of states, 2 runs (5 atoms, 9×9×9 k-mesh, 17×17×17 k-mesh for the density of states): 40 s each on 4 vCPUs (AMD EPYC).", "Of these, the runs added for the analysis of the shells (methods run: r²SCAN) used 2.7 vCPU-minutes.", "Of these, the runs added for the analysis of the Fermi level (methods run: r²SCAN) used 2.7 vCPU-minutes.", "A calculation may also rest on runs that weren't added for it."]}}